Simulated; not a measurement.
{"formula": "BaPd2SnBi", "space_group": "P2_1/m", "property": "Bader charges", "method": {"name": "r²SCAN+rVV10, with Bader's analysis of the density", "program": "our DFT code", "known_error": "In our tests on over 100 crystals, our DFT code's and VASP's mean charges of an element differed by 0.01 e in the median, and by about 0.3 e at most, in perchlorates, where our DFT code's match a calculation with all the electrons."}, "notes": ["A Bader charge is not an oxidation state: in a salt it's usually smaller, and in an alloy it also counts how the atoms share the space.", "Our own script averages the atoms' charges, and gives any maximum of the density on a bond between two like atoms of a non-metal or metalloid to those atoms.", "Electrons between the atoms, as in an electride, count as an atom's unless the density has a maximum there.", "The values leave out spin–orbit coupling."], "structure": {"cell": {"a": 4.945, "b": 4.829, "c": 10.521, "beta": 92.65}, "sites": [["Ba", "2e", 0.2349, 0.25, 0.2438], ["Pd", "2e", 0.2651, 0.25, 0.6399], ["Pd", "2e", 0.8138, 0.25, 0.0019], ["Sn", "2e", 0.2989, 0.25, 0.8972], ["Bi", "2e", 0.7525, 0.25, 0.5005]], "relaxed_in": "r²SCAN+rVV10", "starting_structure": "a calculated one from the Open Quantum Materials Database"}, "values": {"mean_charges_e": {"Ba": 1.29, "Pd": -0.73, "Sn": 0.24, "Bi": -0.06}, "mean_basin_volumes_Å3": {"Ba": 26.3, "Pd": 23.6, "Sn": 24.0, "Bi": 28.1}}, "ground_state": {"method": "r²SCAN+rVV10", "program": "our DFT code", "energy_above_hull_meV_per_atom": 33, "magnetic_order": "none"}, "run_times": {"this_property": ["Our DFT code, r²SCAN+rVV10 single point with Bader charges (10 atoms, 360 k-points): 15 s on 16 vCPUs (AMD EPYC)."]}}